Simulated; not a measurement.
{"formula": "AgGaAl14", "space_group": "Amm2", "property": "relaxed structure and formation energy", "method": {"name": "r²SCAN", "program": "dft", "known_error": "On alloys and other crystals with few anions or none in our tests, it missed measured formation enthalpies by 0.05 eV per atom and volumes by 1.5% on average. Its competing phases and elements may have used any of our builds. Put on one zero, their energies agreed within 0.13 meV per atom in nine of ten, but about one magnetic run in fifty ended in another state."}, "notes": ["A learned potential took the relaxation's first steps, and DFT finished it. No distortion of lower symmetry was looked for, except any that an order of spins or orbitals brings, so the crystal may be unstable against one.", "The hull is built from a list of measured and predicted phases of these elements, in the same method. Most of those were relaxed by a learned potential and then loosely by DFT, which in a few left the potential's cell as it was.", "In our tests the cohesive energies of 22 transition metals missed by 0.4 eV per atom on average, and a compound carries its elements' errors in proportion.", "The states at the Fermi level are averaged over about 0.1 eV.", "A label such as Al1 counts that element's sites, in the structure's order.", "The formation energy is relative to fcc Ag, α-Ga and fcc Al.", "Our list of phases has no other structure of this formula, so none was compared."], "structure": {"cell": {"a": 9.282, "b": 5.678, "c": 9.787}, "sites": [["Ag", "2a", 0, 0, 0], ["Ga", "2a", 0, 0, 0.5013], ["Al", "2b", 0.5, 0, 0.1665], ["Al", "2b", 0.5, 0, 0.6668], ["Al", "4c", 0.25, 0, 0.832], ["Al", "4c", 0.2508, 0, 0.3331], ["Al", "4d", 0, 0.2492, 0.2508], ["Al", "4e", 0.5, 0.2508, 0.4168], ["Al", "8f", 0.2508, 0.2488, 0.5842]], "relaxed_in": "r²SCAN", "before_relaxation": {"source": "a calculated one from the Alexandria database", "space_group": "Amm2", "cell": {"a": 9.489, "b": 5.72, "c": 9.888}, "sites": [["Ag", "2a", 0, 0, 0], ["Ga", "2a", 0, 0, 0.4997], ["Al", "2b", 0.5, 0, 0.1667], ["Al", "2b", 0.5, 0, 0.6665], ["Al", "4c", 0.2485, 0, 0.8305], ["Al", "4c", 0.2507, 0, 0.3327], ["Al", "4d", 0, 0.2477, 0.2507], ["Al", "4e", 0.5, 0.2499, 0.4161], ["Al", "8f", 0.2502, 0.2473, 0.5843]]}}, "values": {"formation_energy_eV_per_atom": 0.038, "energy_above_hull_meV_per_atom": 43, "cohesive_energy_eV_per_atom": 3.46, "band_gap_eV": 0.0, "states_at_fermi_level_per_eV_per_atom": 0.38, "unenhanced_sommerfeld_coefficient_mJ_per_K2_per_mol_of_atoms": 0.89, "density_g_per_cm3": 3.58, "volume_Å3_per_atom": 16.12, "magnetic_order": "none", "dimensions_of_bonding": 3, "is_polar": true, "nearest_neighbours_Å": {"Al–Al": 2.81, "Ag–Al": 2.82, "Ga–Al": 2.83}, "neighbours": {"Ag": "10 Al at 2.82 to 2.85 Å and 2 Ga at 2.84 Å [anticuboctahedron]", "Ga": "10 Al (4 at 2.83, 4 at 2.84 and 2 at 2.85 Å) and 2 Ag at 2.84 Å [anticuboctahedron]", "Al1, Al2 and Al6": "12 Al at 2.82 to 2.85 Å [anticuboctahedron]", "Al3": "11 Al at 2.81 to 2.85 Å and 1 Ag at 2.84 Å [cuboctahedron]", "Al4": "11 Al (2 at 2.82, 3 at 2.83 and 6 at 2.84 Å) and 1 Ga at 2.85 Å [cuboctahedron]", "Al5": "2 Ag at 2.82 and 2.83 Å, 2 Ga at 2.83 Å and 8 Al (1 at 2.83, 6 at 2.84 and 1 at 2.85 Å) [anticuboctahedron]", "Al7": "10 Al at 2.81 to 2.85 Å, 1 Ga at 2.84 Å and 1 Ag at 2.85 Å [cuboctahedron]"}, "lowest_mixture_of_other_formulas": [{"formula": "Al", "share_of_atoms": 0.812}, {"formula": "AgAl", "space_group": "Pmmn", "share_of_atoms": 0.125, "formation_energy_eV_per_atom": -0.043, "structure_is_from": "Alexandria"}, {"formula": "Ga", "share_of_atoms": 0.062}], "energy_above_that_mixture_meV_per_atom": 43}, "notes_on_the_results": {"notes": ["The relaxed crystal is itself among the listed phases, one from Alexandria.", "No moments survive from a start with parallel spins."]}, "run_times": {"relaxation_and_ground_state": ["The learned potential PET-MAD, first guess at the structure, which DFT may not use (16 atoms): 12 s on 4 vCPUs (Intel Xeon).", "r²SCAN single point, 2 runs (16 atoms): 15 s (144 k-points, light settings) and 18 s (48 k-points, spin-polarised) on 4 vCPUs (AMD EPYC).", "r²SCAN single point, 2 runs (16 atoms): 10 s (144 k-points, spin-polarised, light settings) and 17 s (864 k-points) on 16 vCPUs (AMD EPYC).", "r²SCAN relaxation, 2 runs (16 atoms): 12 s (180 k-points, 5 steps) and 29 s (864 k-points, 4 steps) on 16 vCPUs (AMD EPYC).", "r²SCAN single point with band energies (16 atoms, 180 k-points, bands at 154 k-points): 14 s on 16 vCPUs (AMD EPYC).", "Together these used 25 vCPU-minutes."]}}